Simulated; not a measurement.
{"formula": "MgAgGa4", "space_group": "F-43m", "property": "electric field gradients and quadrupole couplings", "method": {"name": "r²SCAN", "program": "dft", "known_error": "In our tests on 74 crystals, 83 quadrupole couplings of various elements lay typically 10% from the measured ones, and within 25% four times in five, though small ones can be far off."}, "notes": ["The gradients are for atoms at rest. Vzz is the tensor's principal value of largest size. A coupling is the size of eQVzz/h, for the isotope's tabulated quadrupole moment Q (Stone, IAEA, INDC(NDS)-0833, 2021)."], "values": {"sites": {"Mg": {"Vzz_1e21_V_per_m2": 0.0}, "Ag": {"Vzz_1e21_V_per_m2": 0.0}, "Ga": {"Vzz_1e21_V_per_m2": -1.13, "asymmetry": 0.0, "Vzz_axis": "along ⟨111⟩", "isotope": "69Ga", "quadrupole_coupling_size_MHz": 4.67, "highest_NQR_line_MHz": 2.33}}}, "structure": {"cell": {"a": 7.62}, "sites": [["Mg", "4a", 0, 0, 0], ["Ag", "4c", 0.25, 0.25, 0.25], ["Ga", "16e", 0.625, 0.625, 0.625]], "relaxed_in": "r²SCAN", "starting_structure": "a calculated one from the Alexandria database"}, "ground_state": {"method": "r²SCAN", "program": "dft", "energy_above_hull_meV_per_atom": 186, "magnetic_order": "none"}, "notes_on_the_results": {"notes": ["Among the atoms of Ga, Vzz lies along 4 different directions.", "By Löwdin's projections, Ga's p orbital along the axis of Vzz holds 0.65 electrons, and the two across it 0.82 each on average. These counts move charge from anions to cations, so they compare only between sites with like neighbours, and to about 0.03 electron. In our tests an imbalance of under 0.2 electron followed the gradient poorly."]}, "run_times": {"this_property": ["r²SCAN single point with electric field gradients, 2 runs (6 atoms): 22 s (12×12×12 k-mesh) and 28 s (15×15×15 k-mesh) on 4 vCPUs (Intel Xeon).", "r²SCAN single point (6 atoms, 9×9×9 k-mesh): 11 s on 4 vCPUs (Intel Xeon).", "Together these used 4.1 vCPU-minutes."]}}